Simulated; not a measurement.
{"formula": "Ti2CrGa", "space_group": "P4/mmm", "property": "magnetic moments under pressure", "method": {"name": "r²SCAN, from cells of slightly less and more volume with the shape and atoms relaxed, at 0 K", "program": "dft", "known_error": "In our tests of r²SCAN on three strongly magnetic metals, the net moment's fall with pressure was within 12% of the measured one in two of them, but three times too small in YFe₂, and in 29 crystals whose d ln m/d ln V was 1 or more, another meta-GGA found no magnetic order in half, and typically differed by a factor of two in the rest."}, "notes": ["The remaining notes are on the crystal's structure and ground state.", "r²SCAN puts the magnetic metals Cr, Fe and Co too low in energy beside many of their compounds, so one that has been made can seem unstable, most of all where that element is among its competing phases.", "r²SCAN can give a metal moments that are too large, or that the real one lacks, and can choose the wrong order."], "structure": {"cell": {"a": 3.145, "c": 5.992}, "sites": [["Ti", "2g", 0, 0, 0.2323], ["Cr", "1c", 0.5, 0.5, 0], ["Ga", "1d", 0.5, 0.5, 0.5]], "relaxed_in": "r²SCAN", "starting_structure": "a calculated one from the Alexandria database"}, "values": {"log_moment_slope_with_log_volume": 3.8, "hydrostatic_bulk_modulus_GPa": 139}, "ground_state": {"method": "r²SCAN", "program": "dft", "energy_above_hull_meV_per_atom": 66, "magnetic_order": "antiferromagnetic"}, "notes_on_the_results": {"notes": ["With 2% less and more volume (steps of 0.02 in ln V), and the shape and atoms relaxed, in the same magnetic order, the pressure changes by +2.90 and −2.66 GPa, which is a bulk modulus of 139 GPa. Each 1% of volume changes a by 0.33% and c by 0.34%.", "The integral of the spin density's size, which is 0.56 μB per atom, changes by −7.53% when squeezed and by +7.67% when stretched, so d ln m/d ln V is 3.80."]}, "run_times": {"this_property": ["r²SCAN relaxation in a fixed cell, 5 runs (8 atoms, 726 k-points, spin-polarised): from 7 s (2 steps) to 16 s (3 steps) on 16 vCPUs, summing to 63 s."]}}